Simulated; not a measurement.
{"formula": "ScTiCo2Sb2", "space_group": "Pmn2_1", "property": "relaxed structure and formation energy", "method": {"name": "r²SCAN", "program": "dft", "known_error": "On magnetic metals in our tests, it missed measured formation enthalpies by 0.08 eV per atom and volumes by 2% on average. Its competing phases and elements may have used any of our builds. Put on one zero, their energies agreed within 0.13 meV per atom in nine of ten, but about one magnetic run in fifty ended in another state."}, "notes": ["A learned potential took the relaxation's first steps, and DFT finished it. No distortion of lower symmetry was looked for, except any that an order of spins or orbitals brings, so the crystal may be unstable against one.", "The values with spin–orbit coupling rest on a further run, with no atom moved and the spins started along c. All the others leave it out.", "The hull is built from a list of measured and predicted phases of these elements, in the same method. Most of those were relaxed by a learned potential and then loosely by DFT, which in a few left the potential's cell as it was.", "In our tests the cohesive energies of 22 transition metals missed by 0.4 eV per atom on average, and a compound carries its elements' errors in proportion.", "The states at the Fermi level are averaged over about 0.1 eV.", "A label such as Co1 counts that element's sites, in the structure's order.", "Our list of phases has no other structure of this formula, so none was compared.", "r²SCAN puts the magnetic metals Cr, Fe and Co too low in energy beside many of their compounds, so one that has been made can seem unstable, most of all where that element is among its competing phases. In our tests, the formation energies of CoSb, Co₂P, Zr₂Co, HfCo₂, FeGe, FeSi and Cr₃Si lay about 0.1 to 0.2 eV per atom above measured ones, but those of Pt's alloys with Cr or Fe (CrPt₃, FePt, FePt₃ and Fe₃Pt) lay about as far below."], "caution": "Some of these results are doubtful; see the notes after them.", "values": {"formation_energy_eV_per_atom": -0.62, "energy_above_hull_meV_per_atom": 83, "cohesive_energy_eV_per_atom": 4.5, "band_gap_eV": 0.0, "states_at_fermi_level_per_eV_per_atom": 0.99, "unenhanced_sommerfeld_coefficient_mJ_per_K2_per_mol_of_atoms": 2.34, "density_g_per_cm3": 7.11, "volume_Å3_per_atom": 17.68, "magnetic_order": "ferromagnetic", "kind_of_order_is_decided_in_this_method": false, "net_moment_μB_per_formula_unit": 0.46, "formation_energy_with_spin_orbit_eV_per_atom": -0.618, "band_gap_with_spin_orbit_eV": 0.0, "states_at_fermi_level_with_spin_orbit_per_eV_per_atom": 1.0, "dimensions_of_bonding": 3, "is_polar": true, "nearest_neighbours_Å": {"Ti–Co": 2.45, "Co–Sb": 2.51, "Sc–Co": 2.61}, "neighbours": {"Sc": "4 Co (2 at 2.61, 1 at 2.65 and 1 at 2.67 Å) and 6 Sb at 2.97 to 3.01 Å", "Ti": "4 Co (1 at 2.45, 1 at 2.52 and 2 at 2.58 Å) and 6 Sb at 2.95 to 3.00 Å", "Co1": "4 Sb (1 at 2.51, 1 at 2.56 and 2 at 2.58 Å), 3 Ti (1 at 2.52 and 2 at 2.58 Å) and 1 Sc at 2.67 Å", "Co2": "1 Ti at 2.45 Å, 4 Sb (2 at 2.56, 1 at 2.60 and 1 at 2.71 Å) and 3 Sc (2 at 2.61 and 1 at 2.65 Å)", "Sb1": "4 Co (3 at 2.56 and 1 at 2.71 Å), 4 Sc (1 at 2.97, 1 at 3.00 and 2 at 3.01 Å) and 2 Ti at 2.97 Å", "Sb2": "4 Co (1 at 2.51, 2 at 2.58 and 1 at 2.60 Å), 4 Ti (2 at 2.95, 1 at 2.96 and 1 at 3.00 Å) and 2 Sc at 2.99 Å"}, "lowest_mixture_of_other_formulas": [{"formula": "TiCoSb", "space_group": "F-43m", "share_of_atoms": 0.5, "formation_energy_eV_per_atom": -0.658, "structure_is_from": "the Materials Project"}, {"formula": "ScSb", "space_group": "Fm-3m", "share_of_atoms": 0.333, "formation_energy_eV_per_atom": -1.121, "structure_is_from": "the Materials Project"}, {"formula": "Co", "share_of_atoms": 0.167}], "energy_above_that_mixture_meV_per_atom": 83}, "structure": {"cell": {"a": 4.22, "b": 8.429, "c": 5.965}, "sites": [["Sc", "2a", 0, 0.1269, 0], ["Ti", "2a", 0, 0.6234, 0.0103], ["Co", "2a", 0, 0.3831, 0.2626], ["Co", "2a", 0, 0.8633, 0.242], ["Sb", "2a", 0, 0.1284, 0.4978], ["Sb", "2a", 0, 0.6218, 0.5138]], "relaxed_in": "r²SCAN", "before_relaxation": {"source": "a calculated one from the Open Quantum Materials Database", "space_group": "Pmn2_1", "cell": {"a": 4.236, "b": 8.452, "c": 5.984}, "sites": [["Sc", "2a", 0, 0.127, 0], ["Ti", "2a", 0, 0.6236, 0.0121], ["Co", "2a", 0, 0.3831, 0.264], ["Co", "2a", 0, 0.8639, 0.243], ["Sb", "2a", 0, 0.1282, 0.4973], ["Sb", "2a", 0, 0.6217, 0.5159]]}}, "notes_on_the_results": {"notes": ["The formation energy is relative to hcp Sc (ferromagnetic in r²SCAN, unlike the real metal; the moments lower that metal by about 40 meV per Sc atom), ω-Ti (lower in r²SCAN than its usual form), ferromagnetic fcc Co (lower in r²SCAN than its usual form) and rhombohedral Sb.", "The magnetic order is undecided, since the lowest states are too close to rank with confidence. DFT often gives a metal weak moments that the real one lacks, so this one's may not be real."]}, "run_times": {"relaxation_and_ground_state": ["The learned potential PET-OMat, first guess at the structure, which DFT may not use (12 atoms): 9 s on 4 vCPUs (AMD EPYC).", "r²SCAN single point, 2 runs (12 atoms): 22 s (210 k-points, light settings) and 34 s (48 k-points, spin-polarised) on 4 vCPUs (AMD EPYC).", "r²SCAN single point, 27 runs: from 17 s (12 atoms, 210 k-points, spin-polarised, light settings) to 3.1 min (24 atoms, 135 k-points, spin-polarised, light settings) on 16 vCPUs (AMD EPYC), summing to 31 min.", "r²SCAN relaxation (12 atoms, 200 k-points, spin-polarised, 4 steps): 38 s on 16 vCPUs (AMD EPYC).", "r²SCAN single point with band energies (12 atoms, 432 k-points, bands at 204 k-points, spin-polarised): 61 s on 16 vCPUs (AMD EPYC).", "r²SCAN single point with density of states (12 atoms, 108 k-points, 864-point k-mesh for the density of states, spin-polarised): 31 s on 16 vCPUs (AMD EPYC).", "r²SCAN+SOC single point with density of states (12 atoms, 108 k-points, 864-point k-mesh for the density of states): 1.7 min on 16 vCPUs (AMD EPYC).", "Together these used 9.3 vCPU-hours."]}}